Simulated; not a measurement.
{"formula": "RbSb(SO4)2", "space_group": "R32", "property": "effective masses", "method": {"name": "r²SCAN without spin–orbit coupling or phonons, as the bare bands' conductivity masses, averaged over each edge's carriers at 300 K", "program": "The DFT code and BoltzTraP2 26.3.1"}, "notes": ["A carrier's mass is the harmonic mean over directions.", "The distance to the next band is the least at one k-point, among the states within 0.1 eV of the edge.", "Spin–orbit coupling on its heavy atoms can change the masses markedly.", "Coordinates of k are in the reciprocal axes of the conventional cell.", "The remaining notes are on the crystal's structure and ground state.", "The gap in r²SCAN is typically 20 to 30% too narrow, by our tests.", "With spin–orbit coupling a gap in r²SCAN is usually too narrow, so it needn't be nearer the real one than the gap without."], "caution": "Some of these results are doubtful; see the notes after them.", "structure": {"cell": {"a": 4.993, "c": 25.669}, "sites": [["Rb", "3a", 0, 0, 0], ["Sb", "3b", 0, 0, 0.5], ["S", "6c", 0, 0, 0.2438], ["O", "6c", 0, 0, 0.3002], ["O", "18f", 0.0083, 0.7236, 0.2234]], "relaxed_in": "r²SCAN", "starting_structure": "a calculated one, made by putting other elements into a structure from the Materials Project or the Crystallography Open Database and relaxing it with the learned potential PET-OMat"}, "values": {"electron_mass_mₑ": 8.7, "electron_masses_by_direction_mₑ": {"in the ab plane": 8.9, "along c": 8.3}, "electron_density_of_states_mass_mₑ": 13, "effective_density_of_conduction_states_at_300_K_per_cm3": 1.2e+21, "conduction_bottom_at": "near k = (0, 0.18, 0.17)", "distance_to_the_next_conduction_band_eV": 0.0, "hole_mass_mₑ": 13, "hole_masses_by_direction_mₑ": {"in the ab plane": 10, "along c": 30}, "hole_density_of_states_mass_mₑ": 25, "effective_density_of_valence_states_at_300_K_per_cm3": 3.1e+21, "valence_top_at": "near k = (0.28, 0, 0.17)", "distance_to_the_next_valence_band_eV": 0.54}, "ground_state": {"method": "r²SCAN", "program": "dft", "energy_above_hull_meV_per_atom": 54, "magnetic_order": "none"}, "notes_on_the_results": {"notes": ["HSE06 puts the valence top near k = (0, 0.2, 1.46), so the holes' masses may differ from these.", "The remaining notes are on the crystal's structure and ground state.", "The crystal lies 54 meV per atom above another structure of this formula, one built by analogy with a form of KSbS₂O₈, in space group P2_1/c."], "on_the_method": {"known_error": "We have no test on bands as narrow as its electrons' and holes', whose masses depend strongly on the functional, and whose real carriers often hop as small polarons."}}, "run_times": {"this_property": ["r²SCAN single point with band energies, 2 runs (12 atoms, 50 k-points): 8 s (bands at 2 k-points) and 19 s (bands at 42 k-points) on 4 vCPUs (Intel Xeon).", "r²SCAN single point with band energies, 3 runs (12 atoms, 50 k-points): from 18 s to 33 s (both of those: bands at 320 k-points) on 16 vCPUs (Intel Xeon), summing to 71 s.", "BoltzTraP2, band interpolation and Boltzmann transport (12 atoms, 3 bands, 218 irreducible k-points): 4 s on 4 vCPUs (AMD EPYC).", "Together these used 21 vCPU-minutes."]}}